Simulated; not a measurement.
{"formula": "Pd2Au3Bi2", "space_group": "P-1", "property": "electric field gradients and quadrupole couplings", "method": {"name": "r²SCAN", "program": "our DFT code", "known_error": "These runs use's own PAW data, which differ from the ground state's."}, "notes": ["Spin–orbit coupling is left out, which can move the gradients at and beside Au and Bi. In our tests it moved some heavy elements' by next to nothing, and Bi's in Bi₂Se₃ by over half."], "caution": "Some of these results are doubtful; see the notes after them.", "values": {"sites": {"Pd": {"Vzz_1e21_V_per_m2": -3.18, "asymmetry": 0.72, "isotope": "105Pd", "quadrupole_coupling_size_MHz": 50.8, "highest_NQR_line_MHz": 14.1}, "Au1": {"Vzz_1e21_V_per_m2": 20.8, "asymmetry": 0.35, "isotope": "197Au", "quadrupole_coupling_size_MHz": 275, "highest_NQR_line_MHz": 140}, "Au2": {"Vzz_1e21_V_per_m2": 17.7, "asymmetry": 0.39, "isotope": "197Au", "quadrupole_coupling_size_MHz": 234, "highest_NQR_line_MHz": 120}, "Bi": {"Vzz_1e21_V_per_m2": 17.1, "asymmetry": 0.82, "Vzz_axis": "at 84° to its shortest bond (to Pd)", "isotope": "209Bi", "quadrupole_coupling_size_MHz": 174, "highest_NQR_line_MHz": 27.4}}}, "structure": {"cell": {"a": 4.356, "b": 5.384, "c": 6.703, "alpha": 104.34, "beta": 94.1, "gamma": 107.74}, "sites": [["Pd", "2i", 0.1554, 0.2501, 0.4446], ["Au", "1a", 0, 0, 0], ["Au", "2i", 0.357, 0.6892, 0.8172], ["Bi", "2i", 0.3028, 0.7249, 0.2791]], "relaxed_in": "r²SCAN", "starting_structure": "a calculated one from the Alexandria database"}, "ground_state": {"method": "r²SCAN", "program": "our DFT code", "energy_above_hull_meV_per_atom": 87, "magnetic_order": "none"}, "notes_on_the_results": {"notes": ["The gradients are for atoms at rest. Vzz is the tensor's principal value of largest size. A coupling is the size of eQVzz/h, for the isotope's tabulated quadrupole moment Q (Stone, IAEA, INDC(NDS)-0833, 2021, and for Bi arXiv:2503.19488). A site's number counts its element's sites in the structure's order.", "By Löwdin's projections in our DFT code, Bi's p orbital along the axis of Vzz holds 1.02 electrons, and the two across it 1.08 each on average. These counts move charge from anions to cations, so they compare only between sites with like neighbours, and to about 0.03 electron. In our tests an imbalance of under 0.2 electron followed the gradient poorly.", "The gradient at Pd is what is left of large parts that cancel. In our repeats of gradients over 0.3 × 10²¹ V/m² that passed our other checks, our DFT code's and VASP's sizes differed by over a quarter at 3 of 36 sites of Pd.", "The gradient at Au1 and Au2 is less sure than the known error says. Those of linear gold(I) were 11 to 38% too small, and those of square-planar gold(III) up to 1.9 mm/s off, most of all where the measured one is near zero.", "At Pd, Au1 and Au2, a coarser mesh of k-points may change the gradient by up to a quarter, or by 0.04 × 10²¹ V/m² where it is small.", "Where the asymmetry is near 1, Vzz's sign and axis say little."]}, "run_times": {"this_property": ["Our DFT code, r²SCAN single point with electric field gradients (7 atoms, 2,926 k-points): 98 s on 16 vCPUs (Intel Xeon).", "Our DFT code, r²SCAN single point with electric field gradients on a coarser k-mesh as a check (7 atoms, 1,360 k-points): 66 s on 16 vCPUs (Intel Xeon).", "Our DFT code, r²SCAN single point (7 atoms, 624 k-points): 23 s on 16 vCPUs (AMD EPYC).", "Together these used 50 vCPU-minutes."]}}